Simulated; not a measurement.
{"film": "amorphous TiSi₂O₆", "gas": "NH₃", "bond": "Ti–O", "reaction": "Ti–O + NH₃ → Ti–NH₂ + H–O", "method": "Plane-wave PAW DFT in VASP 6.6.1, at Γ, in fixed periodic cells with one molecule and no spin. The learned potential PET-MAD, with D3(BJ), proposed paths from each bond's roomiest sides, chose the bonds that DFT repeats, and chose the optimiser's steps. r²SCAN+rVV10 converged every minimum and saddle on its own forces at 400 eV, and relaxed down both sides of each saddle. Vibrations, and the energies that an outcome or a doubt quotes, are also at those settings. The other energies are single points at those structures, at 600 eV and with harder PAW datasets for most non-metals, in r²SCAN+rVV10, r²SCAN, rev-vdW-DF2 and PBE0-D3(BJ), of which the last three may prefer other structures. The top and the products were also tried as a triplet and with opposed spins, in r²SCAN+rVV10.", "cells": "The film is modelled by 5 periodic cells, with no surface, which were chosen from 8 for a low energy and a wide gap. They were quenched from the melt, with springs to keep hot anions from pairing: 3 by the learned potential NEP89, under 1 GPa, at a median of about 10 K/ps and 2 by the learned potential PET-MAD-S 1.6 at a median of about 300 K/ps. The learned potential PET-MAD-S 1.6 then annealed each briefly and kept whichever of 210 or more local disturbances lowered it, and r²SCAN+rVV10 relaxed it to zero stress. This record uses 3 of them, with their atoms relaxed again in VASP.", "atoms_in_a_cell": {"O": 72, "Si": 24, "Ti": 12}, "check_against_measurements": "These reactions missed our check against the literature, which is thin, and covers only H₂O and H₂ at Si–O, Ge–O, Si–Si and Si–N. With zero-point energies, r²SCAN+rVV10's lowest energies of reaction were 0.5 to 1.6 eV under four measured enthalpies, in silica, a sodium silicate and amorphous silicon, with one sign right. That mean error of 1.1 eV, or 530% of their size, misses both our first mark of 35% and the looser 0.3 eV that replaced it. Looking afterwards, we found each measured value between our lowest and typical ones, so these quickly made cells' most strained bonds are probably weaker than those that such measurements see. Only two of three measured orders were right, as H₂ came out harder to free from silicon than from its nitride. Two barriers met their mark of 25% on average, which says little: H₂'s release from silicon was 36% too high, and SiO₂'s typical barrier for H₂O matched a value that a model only extrapolates from the growth of cracks.", "known_errors": "In 14 such reactions of small molecules, all four functionals put the top too low against CCSD(T), by 0.16 to 0.23 eV on average (12 to 18%). So their agreement doesn't bound the error, and a rate may be 10³ to 10⁴ times too high at 25 °C, though tunnelling would raise the true one. Their energies of reaction were 0.03 to 0.05 eV off (4 to 8%). At 26 bonds in films, none of them a sulphide or selenide, our second DFT code agreed in r²SCAN+rVV10 to about 0.01 eV (1 to 2%). So did a 2×2×2 mesh, but for In₂O₃ and silicon's Si–Si, where it was 0.05 to 0.08 eV higher (3 to 13%). The search can miss the molecule's lowest pose near a bond, which leaves a barrier too low. The rest is by the learned potential. In a cell twice as wide, tops moved by 0.05 eV on average (3%) and products by 0.08 eV (13%), mostly down. The choice of random bonds leaves a typical value unsure by about 0.2 eV (11% of a top, and 27% of an energy of reaction), and a lowest value depends on these cells' few most strained bonds. The search is less sure in a film with a metal. In three of six such cases, twice the effort found a top or products 0.3 to 0.4 eV lower (about half the lowest values' mean size). It moved medians by up to 0.4 eV (45% of their mean size) for H₂O, and by up to 1.9 eV (160%) for HBr in Al₂O₃, so a large molecule's typical values in a dense film mean little.", "definitions": "The molecule H–Y splits across one of the film's bonds M–X, to give M–Y and X–H. Here M is Ti, X is O, and Y is the molecule's N. At a metal, Y usually ends among several cations, of which M is only one and needn't be the nearest, so a film's different bonds can give much the same products. Energies over the free gas include the strain of making room in a cell of fixed volume, which a surface would spare, and which can outweigh the bonds' own energies in a dense film or for a large molecule. The molecule reacts alone, inside the film. A second molecule, a surface, a charge or a radical can lower the barrier greatly. Other reactions, as where H goes to an atom that isn't bonded to M, weren't searched, and may be easier or end lower. These products too may lie lower once they have moved further apart. The top is the path's highest saddle, and the barrier counts from the lowest minimum found before it, which is usually the intact molecule near the bond or bound to M. Its way through the film to that minimum isn't included, and may be the slower step. The potential also proposed other forms of the molecule and of the products near the path's two ends, and the ways between those and the path weren't followed. The energy of reaction is that of the products' lowest form found. Where the film relaxed lower once the gas was taken away, energies count from that. Rates are for one bond, by harmonic transition-state theory, with no tunnelling or back reaction. Only the molecule, M, X and X's own H vibrate, none more softly than 60 cm⁻¹. A prefactor goes with the barrier as given, and so holds the zero-point term. The rate at 1 bar is the rate once there times the chance that a molecule is there, in equilibrium with an ideal gas, and free energies have each gas at 1 bar. The film needn't last at these temperatures.", "search": "The cells have 161 such bonds. The potential searched 24 at random, and 24 more whose tops or products were their cell's lowest in a quicker look at the rest. At the random ones it found a saddle at 22 and products that didn't last at 2. Those counts aren't DFT's.", "summary_eV": {"the lowest top over the free gas": {"r²SCAN+rVV10": 0.04, "r²SCAN": 0.28, "rev-vdW-DF2": 0.1, "PBE0-D3(BJ)": 0.13, "note": "The path's own end is only 0.04 eV under its top, so the way on to the products' lowest form may pass higher."}, "the barrier at the bond with the lowest top": {"r²SCAN+rVV10": 1.03, "r²SCAN": 1.01, "rev-vdW-DF2": 0.96, "PBE0-D3(BJ)": 1.0, "note": "The path's own end is only 0.04 eV under its top, so the way on to the products' lowest form may pass higher."}, "the lowest energy of reaction": {"r²SCAN+rVV10": -1.06, "r²SCAN": -0.77, "rev-vdW-DF2": -0.76, "PBE0-D3(BJ)": -1.09}, "a typical top over the free gas": {"r²SCAN+rVV10": 0.99, "r²SCAN": 1.26, "rev-vdW-DF2": 1.16, "PBE0-D3(BJ)": 1.02, "note": "It's over 3 bonds. M and X stay bonded at 2 of them. A doubt at one of them: The path's own end is only 0.10 eV under its top, so the way on to the products' lowest form may pass higher."}, "a typical barrier": {"note": "None is given at a metal, where it would mostly measure dragging a bound molecule from another cation to a crowded bond."}, "a typical energy of reaction": {"r²SCAN+rVV10": 0.31, "r²SCAN": 0.59, "rev-vdW-DF2": 0.51, "PBE0-D3(BJ)": 0.38, "note": "It's over 3 bonds. M and X stay bonded at 2 of them."}}, "methods_agree_on": {"the sign of the lowest energy of reaction": true, "the sign of a typical energy of reaction": true, "the order of the bonds' tops": true, "the order of their energies of reaction": false}, "bonds": [{"cell": 1, "atoms_M_and_X": [98, 6], "chosen_for": "being typical", "outcome": "The path has one saddle. The barrier counts from another minimum of the molecule's, which lies 0.39 eV under the path's start. The molecule rests on another atom than M, and the barrier includes its move from there, where it may split more easily. M and X stay bonded in the products.", "over_the_free_gas_and_the_bare_film_eV": {"before the top": {"r²SCAN+rVV10": -1.14, "r²SCAN": -0.87, "rev-vdW-DF2": -0.99, "PBE0-D3(BJ)": -1.07}, "top": {"r²SCAN+rVV10": 1.01, "r²SCAN": 1.28, "rev-vdW-DF2": 1.16, "PBE0-D3(BJ)": 1.08}, "products": {"r²SCAN+rVV10": 0.28, "r²SCAN": 0.55, "rev-vdW-DF2": 0.54, "PBE0-D3(BJ)": 0.32}}, "barrier_eV": {"r²SCAN+rVV10": 2.16, "r²SCAN": 2.15, "rev-vdW-DF2": 2.15, "PBE0-D3(BJ)": 2.15}, "r²SCAN+rVV10": {"zero-point_energies_to_add_eV": {"before the top": 0.12, "top": -0.03, "products": 0.1}, "top's_imaginary_wavenumber_with_the_rest_of_the_film_held_per_cm": 435, "bare_film": {"M's_neighbours_Å": "O 1.79, O 1.81, O 1.82, O 1.84", "X's_neighbours_Å": "Si 1.62, Ti 1.79", "angles_at_X_from_M_degrees": [129], "distances_Å": {"M–X": 1.79}, "Bader_charges": {"M": 2.29, "X": -1.36}, "gap_at_Γ_eV": {"r²SCAN+rVV10": 3.72, "PBE0-D3(BJ)": 5.78}}, "before the top": {"distances_Å": {"M–X": 1.82, "M–Y": 3.96, "Y–H": 1.02, "X–H": 3.68}, "Bader_charges": {"M": 2.31, "X": -1.39, "Y": -1.25, "H": 0.44}, "Y's_neighbours_Å": "H 1.02, H 1.02, H 1.02, Ti 2.28", "other_bonds_changed": {"made": {"O–Ti(M)": 1, "Ti–N(Y)": 1}}, "gap_at_Γ_eV": {"r²SCAN+rVV10": 3.77, "PBE0-D3(BJ)": 5.84}}, "top": {"distances_Å": {"M–X": 2.15, "M–Y": 2.01, "Y–H": 1.51, "X–H": 1.08}, "Bader_charges": {"M": 2.29, "X": -1.48, "Y": -1.35, "H": 0.64}, "gap_at_Γ_eV": {"r²SCAN+rVV10": 3.01, "PBE0-D3(BJ)": 4.98}}, "products": {"distances_Å": {"M–X": 2.16, "M–Y": 2.05, "Y–H": 2.4, "X–H": 1.0}, "Bader_charges": {"M": 2.28, "X": -1.46, "Y": -1.33, "H": 0.67}, "Y's_neighbours_Å": "H 1.02, H 1.03, Ti 2.05, Ti 2.26", "other_bonds_changed": {"made": {"Ti–N(Y)": 1}}, "gap_at_Γ_eV": {"r²SCAN+rVV10": 3.59, "PBE0-D3(BJ)": 5.64}}, "atoms_about_M_at_the_top_Å": "Ti(M) 0.00 0.00 0.00; O -0.43 1.44 1.02; O 1.11 0.16 -1.44; O -1.11 -1.12 -1.09; N(Y) 1.61 -0.48 1.11; O(X) -0.62 -1.27 1.62; H(H) 0.45 -1.20 1.74; H 1.86 0.18 1.84; H 2.47 -0.84 0.70; O -1.68 1.42 -1.58; Si -1.18 -2.81 1.58; O -0.09 -3.66 0.70; O -2.63 -2.85 0.89; O 1.54 -2.93 2.66; O -1.35 -3.34 3.09", "rates": {"25 °C": {"log10_prefactor_per_s": 14.8, "log10_rate_once_there_per_s": -21.7, "log10_rate_at_1_bar_per_s": -21.7, "its_range_over_the_methods": [-21.7, -21.5], "free_energy_of_reaction_eV": 0.83}, "400 °C": {"log10_prefactor_per_s": 13.5, "log10_rate_once_there_per_s": -2.6, "log10_rate_at_1_bar_per_s": -2.8, "its_range_over_the_methods": [-4.3, -2.8], "free_energy_of_reaction_eV": 1.47}, "900 °C": {"log10_prefactor_per_s": 13.2, "log10_rate_once_there_per_s": 3.9, "log10_rate_at_1_bar_per_s": 1.1, "its_range_over_the_methods": [-0.1, 1.1], "free_energy_of_reaction_eV": 2.27}}}}, {"cell": 2, "atoms_M_and_X": [98, 64], "chosen_for": "a low top", "outcome": "The path has one saddle. The barrier counts from another minimum of the molecule's, which lies 0.82 eV under the path's start. The products' lowest form is 0.22 eV under the path's own end.", "over_the_free_gas_and_the_bare_film_eV": {"before the top": {"r²SCAN+rVV10": -0.99, "r²SCAN": -0.73, "rev-vdW-DF2": -0.86, "PBE0-D3(BJ)": -0.88}, "top": {"r²SCAN+rVV10": 0.04, "r²SCAN": 0.28, "rev-vdW-DF2": 0.1, "PBE0-D3(BJ)": 0.13}, "products": {"r²SCAN+rVV10": -0.24, "r²SCAN": 0.02, "rev-vdW-DF2": -0.11, "PBE0-D3(BJ)": -0.11}}, "barrier_eV": {"r²SCAN+rVV10": 1.03, "r²SCAN": 1.01, "rev-vdW-DF2": 0.96, "PBE0-D3(BJ)": 1.0}, "r²SCAN+rVV10": {"zero-point_energies_to_add_eV": {"before the top": 0.14, "top": -0.04, "products": 0.06}, "top's_imaginary_wavenumber_with_the_rest_of_the_film_held_per_cm": 385, "bare_film": {"M's_neighbours_Å": "O 1.80, O 1.81, O 1.82, O 1.83", "X's_neighbours_Å": "Ti 1.82, Ti 1.83", "angles_at_X_from_M_degrees": [131], "distances_Å": {"M–X": 1.82}, "Bader_charges": {"M": 2.29, "X": -1.12}, "gap_at_Γ_eV": {"r²SCAN+rVV10": 3.83, "PBE0-D3(BJ)": 5.93}}, "before the top": {"distances_Å": {"M–X": 1.92, "M–Y": 2.15, "Y–H": 1.03, "X–H": 2.75}, "Bader_charges": {"M": 2.32, "X": -1.11, "Y": -1.28, "H": 0.47}, "Y's_neighbours_Å": "H 1.02, H 1.02, H 1.03, Ti 2.15", "gap_at_Γ_eV": {"r²SCAN+rVV10": 3.69, "PBE0-D3(BJ)": 5.76}}, "top": {"distances_Å": {"M–X": 3.63, "M–Y": 1.97, "Y–H": 1.34, "X–H": 1.16}, "Bader_charges": {"M": 2.26, "X": -1.08, "Y": -1.33, "H": 0.59}, "other_bonds_changed": {"made": {"O–Ti": 1}}, "gap_at_Γ_eV": {"r²SCAN+rVV10": 3.18, "PBE0-D3(BJ)": 5.18}}, "products": {"distances_Å": {"M–X": 3.67, "M–Y": 1.97, "Y–H": 3.55, "X–H": 0.97}, "Bader_charges": {"M": 2.26, "X": -1.2, "Y": -1.38, "H": 0.62}, "Y's_neighbours_Å": "H 1.03, H 1.03, Ti 1.97, Ti 2.32", "other_bonds_changed": {"made": {"Ti–N(Y)": 1}}, "gap_at_Γ_eV": {"r²SCAN+rVV10": 3.52, "PBE0-D3(BJ)": 5.59}}, "atoms_about_M_at_the_top_Å": "Ti(M) 0.00 0.00 0.00; O -0.16 -0.63 -1.67; O -0.98 -1.04 1.08; O -0.19 1.81 0.10; N(Y) 1.85 -0.61 0.34; H 2.03 -1.48 -0.16; H 2.60 0.03 0.05; H(H) 2.03 -0.78 1.66; O 0.81 1.67 2.47; O(X) 2.19 -0.72 2.80; Ti 2.31 0.94 3.25; O 3.64 1.74 2.26; O 2.37 1.12 5.07; O 4.12 -2.36 4.02", "rates": {"25 °C": {"log10_prefactor_per_s": 15.9, "log10_rate_once_there_per_s": -1.5, "log10_rate_at_1_bar_per_s": -1.5, "its_range_over_the_methods": [-1.5, -0.2], "free_energy_of_reaction_eV": 0.27}, "400 °C": {"log10_prefactor_per_s": 14.4, "log10_rate_once_there_per_s": 6.7, "log10_rate_at_1_bar_per_s": 5.1, "its_range_over_the_methods": [3.3, 5.1], "free_energy_of_reaction_eV": 0.85}, "900 °C": {"log10_prefactor_per_s": 14.0, "log10_rate_once_there_per_s": 9.5, "log10_rate_at_1_bar_per_s": 5.3, "its_range_over_the_methods": [4.3, 5.3], "free_energy_of_reaction_eV": 1.56}}}, "doubts": ["Some of these results are doubtful; see the notes after them."], "notes_on_the_results": {"doubts": ["The path's own end is only 0.04 eV under its top, so the way on to the products' lowest form may pass higher."]}}, {"cell": 2, "atoms_M_and_X": [105, 35], "chosen_for": "being typical", "outcome": "The path has one saddle. The barrier counts from another minimum of the molecule's, which lies 0.02 eV under the path's start. The products' lowest form is 0.56 eV under the path's own end. M and X stay bonded in the products.", "over_the_free_gas_and_the_bare_film_eV": {"before the top": {"r²SCAN+rVV10": -0.66, "r²SCAN": -0.37, "rev-vdW-DF2": -0.48, "PBE0-D3(BJ)": -0.51}, "top": {"r²SCAN+rVV10": 1.03, "r²SCAN": 1.29, "rev-vdW-DF2": 1.22, "PBE0-D3(BJ)": 1.07}, "products": {"r²SCAN+rVV10": 0.38, "r²SCAN": 0.66, "rev-vdW-DF2": 0.45, "PBE0-D3(BJ)": 0.56}}, "barrier_eV": {"r²SCAN+rVV10": 1.68, "r²SCAN": 1.66, "rev-vdW-DF2": 1.7, "PBE0-D3(BJ)": 1.58}, "r²SCAN+rVV10": {"zero-point_energies_to_add_eV": {"before the top": 0.15, "top": 0.01, "products": 0.12}, "top's_imaginary_wavenumber_with_the_rest_of_the_film_held_per_cm": 331, "bare_film": {"M's_neighbours_Å": "O 1.79, O 1.81, O 1.85, O 1.95, O 2.21", "X's_neighbours_Å": "Ti 1.79, Ti 1.82", "angles_at_X_from_M_degrees": [120], "distances_Å": {"M–X": 1.79}, "Bader_charges": {"M": 2.28, "X": -1.07}, "gap_at_Γ_eV": {"r²SCAN+rVV10": 3.83, "PBE0-D3(BJ)": 5.93}}, "before the top": {"distances_Å": {"M–X": 1.84, "M–Y": 2.25, "Y–H": 1.02, "X–H": 2.42}, "Bader_charges": {"M": 2.31, "X": -1.06, "Y": -1.25, "H": 0.47}, "Y's_neighbours_Å": "H 1.02, H 1.02, H 1.02, Ti 2.25", "other_bonds_changed": {"made": {"O–Ti": 1}}, "gap_at_Γ_eV": {"r²SCAN+rVV10": 3.52, "PBE0-D3(BJ)": 5.55}}, "top": {"distances_Å": {"M–X": 2.08, "M–Y": 2.0, "Y–H": 1.67, "X–H": 1.02}, "Bader_charges": {"M": 2.29, "X": -1.22, "Y": -1.32, "H": 0.64}, "gap_at_Γ_eV": {"r²SCAN+rVV10": 1.97, "PBE0-D3(BJ)": 3.88}}, "products": {"distances_Å": {"M–X": 2.07, "M–Y": 2.04, "Y–H": 3.24, "X–H": 0.97}, "Bader_charges": {"M": 2.28, "X": -1.21, "Y": -1.3, "H": 0.63}, "Y's_neighbours_Å": "H 1.02, H 1.02, Ti 2.04, Ti 2.13", "other_bonds_changed": {"made": {"O–Ti": 1, "Ti–N(Y)": 1}}, "gap_at_Γ_eV": {"r²SCAN+rVV10": 3.63, "PBE0-D3(BJ)": 5.67}}, "atoms_about_M_at_the_top_Å": "Ti(M) 0.00 0.00 0.00; O 1.33 1.00 -0.69; O 0.01 0.39 1.89; O 0.95 -1.63 -0.46; N(Y) -1.56 1.24 -0.10; O(X) -1.01 -0.39 -1.77; H(H) -1.77 0.10 -1.31; O -1.06 -1.78 0.96; H -1.99 1.58 0.75; H -1.60 1.98 -0.80; Si 0.12 -2.76 0.31; Ti -0.35 0.47 -3.30; O -0.29 2.15 -2.64; O 1.17 -0.43 -3.51; O -1.07 2.96 2.13; O -3.85 -0.31 0.43; O -3.73 0.34 -2.18; O -2.00 -0.17 -4.14; Si -4.60 0.40 -0.80; Si -3.41 -0.65 -3.42", "rates": {"25 °C": {"log10_prefactor_per_s": 14.8, "log10_rate_once_there_per_s": -13.6, "log10_rate_at_1_bar_per_s": -13.6, "its_range_over_the_methods": [-17.0, -13.4], "free_energy_of_reaction_eV": 0.95}, "400 °C": {"log10_prefactor_per_s": 13.8, "log10_rate_once_there_per_s": 1.2, "log10_rate_at_1_bar_per_s": -2.8, "its_range_over_the_methods": [-4.8, -2.8], "free_energy_of_reaction_eV": 1.59}, "900 °C": {"log10_prefactor_per_s": 13.6, "log10_rate_once_there_per_s": 6.4, "log10_rate_at_1_bar_per_s": 0.7, "its_range_over_the_methods": [-0.4, 0.7], "free_energy_of_reaction_eV": 2.39}}}, "doubts": ["Some of these results are doubtful; see the notes after them."], "notes_on_the_results": {"doubts": ["The path's own end is only 0.10 eV under its top, so the way on to the products' lowest form may pass higher."]}}, {"cell": 3, "atoms_M_and_X": [103, 41], "chosen_for": "being typical", "outcome": "The path has one saddle. The barrier counts from another minimum of the molecule's, which lies 0.91 eV under the path's start. The molecule rests on another atom than M, and the barrier includes its move from there, where it may split more easily. The products' lowest form is 0.09 eV under the path's own end.", "over_the_free_gas_and_the_bare_film_eV": {"before the top": {"r²SCAN+rVV10": -1.25, "r²SCAN": -0.97, "rev-vdW-DF2": -1.05, "PBE0-D3(BJ)": -1.23}, "top": {"r²SCAN+rVV10": 0.94, "r²SCAN": 1.22, "rev-vdW-DF2": 1.09, "PBE0-D3(BJ)": 0.92}, "products": {"r²SCAN+rVV10": 0.28, "r²SCAN": 0.56, "rev-vdW-DF2": 0.53, "PBE0-D3(BJ)": 0.27}}, "barrier_eV": {"r²SCAN+rVV10": 2.19, "r²SCAN": 2.18, "rev-vdW-DF2": 2.14, "PBE0-D3(BJ)": 2.15}, "r²SCAN+rVV10": {"zero-point_energies_to_add_eV": {"before the top": 0.14, "top": 0.04, "products": 0.1}, "top's_imaginary_wavenumber_with_the_rest_of_the_film_held_per_cm": 120, "bare_film": {"M's_neighbours_Å": "O 1.77, O 1.80, O 1.84, O 1.93, O 2.39", "X's_neighbours_Å": "Ti 1.88, Ti 1.93, Ti 2.08", "angles_at_X_from_M_degrees": [92, 128], "distances_Å": {"M–X": 1.93}, "Bader_charges": {"M": 2.27, "X": -1.18}, "gap_at_Γ_eV": {"r²SCAN+rVV10": 3.71, "PBE0-D3(BJ)": 5.79}}, "before the top": {"distances_Å": {"M–X": 1.84, "M–Y": 3.29, "Y–H": 1.02, "X–H": 2.92}, "Bader_charges": {"M": 2.27, "X": -1.18, "Y": -1.27, "H": 0.46}, "Y's_neighbours_Å": "H 1.02, H 1.02, H 1.02, Ti 2.18", "other_bonds_changed": {"made": {"Ti–N(Y)": 1}}, "gap_at_Γ_eV": {"r²SCAN+rVV10": 3.78, "PBE0-D3(BJ)": 5.83}}, "top": {"distances_Å": {"M–X": 3.74, "M–Y": 2.0, "Y–H": 1.94, "X–H": 0.99}, "Bader_charges": {"M": 2.25, "X": -1.24, "Y": -1.37, "H": 0.65}, "other_bonds_changed": {"made": {"O–Ti": 1}, "parted": {"O–Ti": 1}}, "gap_at_Γ_eV": {"r²SCAN+rVV10": 3.19, "PBE0-D3(BJ)": 5.16}}, "products": {"distances_Å": {"M–X": 4.22, "M–Y": 2.14, "Y–H": 3.45, "X–H": 0.97}, "Bader_charges": {"M": 2.25, "X": -1.23, "Y": -1.43, "H": 0.63}, "Y's_neighbours_Å": "H 1.03, H 1.04, Ti 2.14, Ti 2.23, Ti 2.37", "other_bonds_changed": {"made": {"Ti–N(Y)": 2}, "parted": {"O–Ti": 1}}, "gap_at_Γ_eV": {"r²SCAN+rVV10": 3.61, "PBE0-D3(BJ)": 5.67}}, "atoms_about_M_at_the_top_Å": "Ti(M) 0.00 0.00 0.00; O 1.29 0.67 1.00; O -0.38 1.13 -1.36; O -0.28 -1.91 0.33; N(Y) -1.31 0.31 1.48; O 1.39 -1.10 -1.20; H -2.26 0.46 1.11; H -1.37 -0.46 2.15; Ti 0.69 1.80 2.35; H(H) -1.58 2.02 2.35; O(X) -0.98 2.79 2.28; O 0.01 4.07 0.15; O 1.63 3.21 2.16; O 0.62 1.11 4.04; Ti -1.52 4.12 0.99; O -3.32 3.44 2.00; O -3.18 2.11 4.34; O -1.53 5.59 2.04; Si -3.65 3.45 3.62", "rates": {"25 °C": {"log10_prefactor_per_s": 13.9, "log10_rate_once_there_per_s": -23.1, "log10_rate_at_1_bar_per_s": -23.1, "its_range_over_the_methods": [-23.1, -22.3], "free_energy_of_reaction_eV": 0.85}, "400 °C": {"log10_prefactor_per_s": 13.2, "log10_rate_once_there_per_s": -3.2, "log10_rate_at_1_bar_per_s": -3.3, "its_range_over_the_methods": [-4.5, -3.0], "free_energy_of_reaction_eV": 1.48}, "900 °C": {"log10_prefactor_per_s": 13.0, "log10_rate_once_there_per_s": 3.6, "log10_rate_at_1_bar_per_s": 1.0, "its_range_over_the_methods": [-0.2, 1.1], "free_energy_of_reaction_eV": 2.27}}}}, {"cell": 3, "atoms_M_and_X": [107, 29], "chosen_for": "a low top", "outcome": "The path has one saddle. The molecule rests on another atom than M, and the barrier includes its move from there, where it may split more easily. M and X stay bonded in the products.", "over_the_free_gas_and_the_bare_film_eV": {"before the top": {"r²SCAN+rVV10": -1.02, "r²SCAN": -0.75, "rev-vdW-DF2": -0.77, "PBE0-D3(BJ)": -1.04}, "top": {"r²SCAN+rVV10": 0.13, "r²SCAN": 0.4, "rev-vdW-DF2": 0.38, "PBE0-D3(BJ)": 0.12}, "products": {"r²SCAN+rVV10": -0.58, "r²SCAN": -0.29, "rev-vdW-DF2": -0.32, "PBE0-D3(BJ)": -0.61}}, "barrier_eV": {"r²SCAN+rVV10": 1.15, "r²SCAN": 1.16, "rev-vdW-DF2": 1.14, "PBE0-D3(BJ)": 1.16}, "r²SCAN+rVV10": {"zero-point_energies_to_add_eV": {"before the top": 0.15, "top": 0.04, "products": 0.12}, "top's_imaginary_wavenumber_with_the_rest_of_the_film_held_per_cm": 440, "bare_film": {"M's_neighbours_Å": "O 1.75, O 1.82, O 2.00, O 2.08, O 2.18, O 2.37", "X's_neighbours_Å": "Si 1.63, Ti 1.82", "angles_at_X_from_M_degrees": [140], "distances_Å": {"M–X": 1.82}, "Bader_charges": {"M": 2.3, "X": -1.37}, "gap_at_Γ_eV": {"r²SCAN+rVV10": 3.71, "PBE0-D3(BJ)": 5.79}}, "before the top": {"distances_Å": {"M–X": 1.84, "M–Y": 3.39, "Y–H": 1.02, "X–H": 2.17}, "Bader_charges": {"M": 2.28, "X": -1.4, "Y": -1.26, "H": 0.46}, "Y's_neighbours_Å": "H 1.02, H 1.02, H 1.02, Ti 2.23", "other_bonds_changed": {"made": {"Ti–N(Y)": 1}, "parted": {"O–Ti(M)": 1}}, "gap_at_Γ_eV": {"r²SCAN+rVV10": 3.56, "PBE0-D3(BJ)": 5.57}}, "top": {"distances_Å": {"M–X": 2.05, "M–Y": 2.28, "Y–H": 1.51, "X–H": 1.08}, "Bader_charges": {"M": 2.27, "X": -1.42, "Y": -1.4, "H": 0.59}, "other_bonds_changed": {"made": {"O–Ti": 1, "Ti–N(Y)": 1}, "parted": {"O–Ti(M)": 1}}, "gap_at_Γ_eV": {"r²SCAN+rVV10": 3.39, "PBE0-D3(BJ)": 5.42}}, "products": {"distances_Å": {"M–X": 2.06, "M–Y": 2.08, "Y–H": 3.34, "X–H": 0.99}, "Bader_charges": {"M": 2.27, "X": -1.46, "Y": -1.36, "H": 0.69}, "Y's_neighbours_Å": "H 1.02, H 1.02, Ti 2.08, Ti 2.08", "other_bonds_changed": {"made": {"O–Ti": 1, "Ti–N(Y)": 1}, "parted": {"O–Ti(M)": 1}}, "gap_at_Γ_eV": {"r²SCAN+rVV10": 3.49, "PBE0-D3(BJ)": 5.54}}, "atoms_about_M_at_the_top_Å": "Ti(M) 0.00 0.00 0.00; O 1.50 0.31 -0.74; O -1.26 -0.21 -1.44; O 0.06 -1.92 0.21; O(X) -0.16 1.70 1.13; H(H) 0.53 1.07 1.67; O -1.90 -0.47 1.05; N(Y) 1.02 -0.31 2.01; H 0.43 -0.55 2.80; Ti -2.42 -1.66 -0.36; H 1.86 0.14 2.39; Ti 1.91 -2.08 1.23; Si -1.24 2.15 2.31; O 3.23 -1.07 0.67; O -1.56 0.84 3.22; O -2.66 2.61 1.67; O -1.44 3.89 -0.11; O 2.03 -2.82 2.90; O -0.46 3.26 3.18; O 2.88 1.91 3.02", "rates": {"25 °C": {"log10_prefactor_per_s": 14.2, "log10_rate_once_there_per_s": -5.2, "log10_rate_at_1_bar_per_s": -5.2, "its_range_over_the_methods": [-5.4, -5.2], "free_energy_of_reaction_eV": 0.01}, "400 °C": {"log10_prefactor_per_s": 13.1, "log10_rate_once_there_per_s": 4.5, "log10_rate_at_1_bar_per_s": 3.1, "its_range_over_the_methods": [1.0, 3.2], "free_energy_of_reaction_eV": 0.68}, "900 °C": {"log10_prefactor_per_s": 12.8, "log10_rate_once_there_per_s": 7.8, "log10_rate_at_1_bar_per_s": 3.7, "its_range_over_the_methods": [2.5, 3.8], "free_energy_of_reaction_eV": 1.51}}}}, {"cell": 3, "atoms_M_and_X": [107, 32], "chosen_for": "low products", "outcome": "The path has one saddle. The molecule rests on another atom than M, and the barrier includes its move from there, where it may split more easily.", "over_the_free_gas_and_the_bare_film_eV": {"before the top": {"r²SCAN+rVV10": -1.02, "r²SCAN": -0.75, "rev-vdW-DF2": -0.77, "PBE0-D3(BJ)": -1.04}, "top": {"r²SCAN+rVV10": 0.13, "r²SCAN": 0.4, "rev-vdW-DF2": 0.36, "PBE0-D3(BJ)": 0.15}, "products": {"r²SCAN+rVV10": -1.06, "r²SCAN": -0.77, "rev-vdW-DF2": -0.76, "PBE0-D3(BJ)": -1.09}}, "barrier_eV": {"r²SCAN+rVV10": 1.15, "r²SCAN": 1.15, "rev-vdW-DF2": 1.13, "PBE0-D3(BJ)": 1.19}, "r²SCAN+rVV10": {"zero-point_energies_to_add_eV": {"before the top": 0.14, "top": 0.0, "products": 0.1}, "top's_imaginary_wavenumber_with_the_rest_of_the_film_held_per_cm": 1049, "bare_film": {"M's_neighbours_Å": "O 1.75, O 1.82, O 2.00, O 2.08, O 2.18, O 2.37", "X's_neighbours_Å": "Ti 1.77, Ti 2.11, Ti 2.18", "angles_at_X_from_M_degrees": [92, 98], "distances_Å": {"M–X": 2.18}, "Bader_charges": {"M": 2.3, "X": -1.17}, "gap_at_Γ_eV": {"r²SCAN+rVV10": 3.71, "PBE0-D3(BJ)": 5.79}}, "before the top": {"distances_Å": {"M–X": 3.3, "M–Y": 3.38, "Y–H": 1.02, "X–H": 2.86}, "Bader_charges": {"M": 2.28, "X": -1.08, "Y": -1.25, "H": 0.46}, "Y's_neighbours_Å": "H 1.02, H 1.02, H 1.02, Ti 2.23", "other_bonds_changed": {"made": {"Ti–N(Y)": 1}}, "gap_at_Γ_eV": {"r²SCAN+rVV10": 3.55, "PBE0-D3(BJ)": 5.57}}, "top": {"distances_Å": {"M–X": 3.43, "M–Y": 2.16, "Y–H": 1.36, "X–H": 1.18}, "Bader_charges": {"M": 2.31, "X": -1.16, "Y": -1.38, "H": 0.54}, "other_bonds_changed": {"made": {"Ti–N(Y)": 1}}, "gap_at_Γ_eV": {"r²SCAN+rVV10": 3.47, "PBE0-D3(BJ)": 5.44}}, "products": {"distances_Å": {"M–X": 3.72, "M–Y": 2.1, "Y–H": 3.72, "X–H": 0.97}, "Bader_charges": {"M": 2.3, "X": -1.25, "Y": -1.36, "H": 0.66}, "Y's_neighbours_Å": "H 1.02, H 1.02, Ti 2.05, Ti 2.10", "other_bonds_changed": {"made": {"O–Ti": 1, "Ti–N(Y)": 1}}, "gap_at_Γ_eV": {"r²SCAN+rVV10": 3.52, "PBE0-D3(BJ)": 5.55}}, "atoms_about_M_at_the_top_Å": "Ti(M) 0.00 0.00 0.00; O 1.54 0.26 -0.84; O -0.44 1.64 0.66; O -1.26 -0.36 -1.53; O 0.45 -2.08 0.11; O -1.77 -0.75 0.93; N(Y) 0.96 -0.25 1.92; H 1.09 0.67 2.33; H(H) 2.27 -0.35 1.59; H 0.51 -0.80 2.66; Ti 2.08 -2.21 1.13; O(X) 3.19 -0.78 0.99; O -1.54 0.81 2.96; Ti 3.41 0.42 -0.76; O 3.72 1.85 0.32; O 2.53 -3.41 -0.11; O 2.91 1.87 2.87; O 1.95 -2.94 2.79; O 4.89 -0.61 -0.97; O 5.34 0.86 2.21", "rates": {"25 °C": {"log10_prefactor_per_s": 14.9, "log10_rate_once_there_per_s": -4.5, "log10_rate_at_1_bar_per_s": -4.5, "its_range_over_the_methods": [-5.2, -4.2], "free_energy_of_reaction_eV": -0.5}, "400 °C": {"log10_prefactor_per_s": 13.6, "log10_rate_once_there_per_s": 5.0, "log10_rate_at_1_bar_per_s": 3.7, "its_range_over_the_methods": [1.7, 3.7], "free_energy_of_reaction_eV": 0.13}, "900 °C": {"log10_prefactor_per_s": 13.2, "log10_rate_once_there_per_s": 8.3, "log10_rate_at_1_bar_per_s": 4.3, "its_range_over_the_methods": [3.2, 4.3], "free_energy_of_reaction_eV": 0.91}}}}], "run_times": ["r²SCAN+rVV10 relaxation of the film alone, in VASP, 3 runs (108 atoms): 319 to 520 s each on 16 vCPUs (AMD EPYC).", "a search for the reaction's paths with the learned potential PET-MAD and D3(BJ), 3 runs (112 atoms): 3,143 to 3,753 s each on 8 vCPUs (Intel Xeon).", "r²SCAN+rVV10 search for the saddle and its two sides, in VASP, with the learned potential PET-MAD choosing the steps, 6 runs (112 atoms): 1,762 to 5,441 s each on 16 vCPUs (AMD EPYC, Intel Xeon).", "r²SCAN+rVV10 relaxation of the products, in VASP, with the learned potential PET-MAD choosing the steps, 6 runs (112 atoms): 557 to 997 s each on 16 vCPUs (AMD EPYC, Intel Xeon).", "single points in r²SCAN+rVV10, then rev-vdW-DF2, then r²SCAN, then PBE0-D3(BJ), in VASP, 22 runs (4 to 112 atoms): 165 to 6,133 s each on 16 vCPUs (AMD EPYC, Intel Xeon).", "r²SCAN+rVV10 vibrations of the reacting atoms, by finite differences, in VASP, 24 runs (108 to 112 atoms): 861 to 5,178 s each on 16 vCPUs (AMD EPYC, Intel Xeon).", "r²SCAN+rVV10 single points with no spin, opposed spins and as a triplet, in VASP, 12 runs (112 atoms): 1,019 to 2,399 s each on 16 vCPUs (AMD EPYC, Intel Xeon).", "r²SCAN+rVV10 relaxation of the film once the gas is taken out, in VASP, with the learned potential PET-MAD choosing the steps, 7 runs (108 atoms): 515 to 1,938 s each on 16 vCPUs (AMD EPYC, Intel Xeon).", "r²SCAN+rVV10 relaxation and vibrations of the free gas, in VASP (4 atoms): 650 s on 16 vCPUs (Intel Xeon)."]}